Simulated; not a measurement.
{"formula": "Sr3HgIn", "space_group": "Cmcm", "property": "relaxed structure and formation energy", "method": {"name": "r²SCAN", "program": "our DFT code", "known_error": "On alloys and other crystals with few anions or none in our tests, it missed measured formation enthalpies by 0.05 eV per atom and volumes by 1.5% on average. Its competing phases and elements may have used any of our builds. Put on one zero, their energies agreed within 0.13 meV per atom in nine of ten, but about one magnetic run in fifty ended in another state."}, "notes": ["A learned potential took the relaxation's first steps, and DFT finished it. No distortion of lower symmetry was looked for, except any that an order of spins or orbitals brings, so the crystal may be unstable against one.", "The values with spin–orbit coupling rest on a further run, with no atom moved. All the others leave it out. In our tests on six compounds, our DFT code and VASP differed by 0.01 eV per atom on average in the coupling's effect on the formation energy.", "The hull is built from a list of measured and predicted phases of these elements, in the same method. Most of those were relaxed by a learned potential and then loosely by DFT, which in a few left the potential's cell as it was.", "The states at the Fermi level are averaged over about 0.1 eV.", "A label such as Sr1 counts that element's sites, in the structure's order.", "Our list of phases has no other structure of this formula, so none was compared."], "values": {"formation_energy_eV_per_atom": -0.475, "energy_above_hull_meV_per_atom": 14, "cohesive_energy_eV_per_atom": 2.12, "band_gap_eV": 0.0, "states_at_fermi_level_per_eV_per_atom": 0.66, "unenhanced_sommerfeld_coefficient_mJ_per_K2_per_mol_of_atoms": 1.57, "density_g_per_cm3": 5.17, "volume_Å3_per_atom": 37.16, "magnetic_order": "none", "formation_energy_with_spin_orbit_eV_per_atom": -0.493, "band_gap_with_spin_orbit_eV": 0.0, "states_at_fermi_level_with_spin_orbit_per_eV_per_atom": 0.67, "dimensions_of_bonding": 3, "is_polar": false, "nearest_neighbours_Å": {"Sr–Hg": 3.41, "Sr–In": 3.42}, "neighbours": {"Sr1": "2 Hg at 3.43 Å, 2 In at 3.44 Å and 9 Sr at 3.88 to 4.48 Å", "Sr2": "4 In (2 at 3.51 and 2 at 3.53 Å), 4 Hg (2 at 3.52 and 2 at 3.54 Å) and 6 Sr (1 at 3.87, 1 at 3.88 and 4 at 4.08 Å)", "Sr3": "2 Hg at 3.41 Å, 2 In at 3.42 Å and 5 Sr (1 at 3.87 and 4 at 4.08 Å)", "Hg": "8 Sr at 3.41 to 3.54 Å", "In": "8 Sr at 3.42 to 3.53 Å [cube]"}, "lowest_mixture_of_other_formulas": [{"formula": "Sr6Hg5In", "space_group": "Immm", "share_of_atoms": 0.48, "formation_energy_eV_per_atom": -0.576, "structure_is_from": "Alexandria"}, {"formula": "Sr28In11", "space_group": "Imm2", "share_of_atoms": 0.407, "formation_energy_eV_per_atom": -0.388, "structure_is_from": "the Materials Project"}, {"formula": "Sr3In2", "space_group": "C2/c", "share_of_atoms": 0.113, "formation_energy_eV_per_atom": -0.484, "structure_is_by_analogy": true}], "energy_above_that_mixture_meV_per_atom": 14}, "structure": {"cell": {"a": 5.766, "b": 22.342, "c": 5.769}, "sites": [["Sr", "4c", 0, 0.0758, 0.25], ["Sr", "4c", 0, 0.2493, 0.25], ["Sr", "4c", 0, 0.4226, 0.25], ["Hg", "4c", 0, 0.6586, 0.25], ["In", "4c", 0, 0.8406, 0.25]], "relaxed_in": "r²SCAN", "before_relaxation": {"source": "a calculated one from the Alexandria database", "space_group": "Cmcm", "cell": {"a": 5.811, "b": 22.144, "c": 5.805}, "sites": [["Sr", "4c", 0, 0.0733, 0.25], ["Sr", "4c", 0, 0.2493, 0.25], ["Sr", "4c", 0, 0.425, 0.25], ["Hg", "4c", 0, 0.6579, 0.25], ["In", "4c", 0, 0.8422, 0.25]]}}, "notes_on_the_results": {"notes": ["The formation energy is relative to fcc Sr (ferromagnetic in r²SCAN, unlike the real metal; the moments lower that metal by about 8 meV per Sr atom), solid Hg and tetragonal In.", "The relaxed crystal is itself among the listed phases, one from Alexandria.", "No lower state came from starting with parallel or opposed spins. The first, coarse run had moments, which died in the relaxation."]}, "run_times": {"relaxation_and_ground_state": ["The learned potential PET-MAD, first guess at the structure, which DFT may not use (10 atoms): 12 s on 4 vCPUs (AMD EPYC).", "Our DFT code, r²SCAN single point, 6 runs (10 atoms): from 13 s (100 k-points, light settings) to 2.5 min (100 k-points, spin-polarised, light settings) on 4 vCPUs (Intel Xeon), summing to 4.9 min.", "Our DFT code, r²SCAN single point, 4 runs (20 atoms, spin-polarised, light settings): from 13 s to 1.9 min (both of those: 50 k-points) on 16 vCPUs, summing to 3.9 min.", "Our DFT code, r²SCAN relaxation, 3 runs (10 atoms): from 20 s (280 k-points, 4 steps) to 32 s (100 k-points, spin-polarised, 6 steps) on 16 vCPUs (Intel Xeon), summing to 82 s.", "Our DFT code, r²SCAN single point with band energies (10 atoms, 189 k-points, bands at 134 k-points): 12 s on 16 vCPUs (Intel Xeon).", "Our DFT code, r²SCAN single point with density of states (10 atoms, 60 k-points, 480-point k-mesh for the density of states): 14 s on 16 vCPUs (Intel Xeon).", "Our DFT code, r²SCAN+SOC single point with density of states (10 atoms, 60 k-points, 480-point k-mesh for the density of states): 40 s on 16 vCPUs (Intel Xeon).", "Together these used 2.0 vCPU-hours."]}}